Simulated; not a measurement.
{"formula": "RbZnMnCl5", "space_group": "C2/c", "property": "effective masses", "method": {"name": "r²SCAN+U+rVV10 without spin–orbit coupling or phonons, as the bare bands' conductivity masses, averaged over each edge's carriers at 300 K", "program": "The DFT code and BoltzTraP2 26.3.1"}, "notes": ["A carrier's mass is the harmonic mean over directions.", "The distance to the next band is the least at one k-point, among the states within 0.1 eV of the edge.", "The moments are held in their order, which a real crystal may have lost at 300 K. Another order, even of nearly the same energy, can halve or double a heavy mass.", "These masses can depend strongly on the U, and with the same U two codes differed by a quarter in one of our tests. Real carriers in such a crystal may hop as small polarons, which are left out.", "The remaining notes are on the crystal's structure and ground state.", "In our tests on five chlorides and bromides, the gap in r²SCAN with a U was up to 1.5 eV too narrow.", "r²SCAN+U+rVV10 can choose the wrong magnetic order, or give one to a crystal that really has none."], "caution": "Some of these results are doubtful; see the notes after them.", "values": {"electron_mass_mₑ": 0.53, "electron_masses_by_direction_mₑ": {"at 9° from the normal to the ab plane": 0.48, "along b": 0.5, "at 9° from a": 0.65}, "electron_density_of_states_mass_mₑ": 0.51, "effective_density_of_conduction_states_at_300_K_per_cm3": 9.2e+18, "distance_to_the_next_conduction_band_of_its_spin_eV": 0.38, "hole_mass_mₑ": 6.4, "hole_masses_by_direction_mₑ": {"at 2° from c": 2.4, "at 2° from the normal to the bc plane": 35, "along b": 43}, "hole_density_of_states_mass_mₑ": 7.3, "effective_density_of_valence_states_at_300_K_per_cm3": 4.9e+20, "distance_to_the_next_valence_band_of_its_spin_eV": 0.0}, "structure": {"cell": {"a": 8.632, "b": 11.567, "c": 9.094, "beta": 111.83}, "sites": [["Rb", "4e", 0, 0.3475, 0.25], ["Zn", "4e", 0, 0.6882, 0.25], ["Mn", "4a", 0, 0, 0], ["Cl", "4e", 0, 0.0713, 0.25], ["Cl", "8f", 0.111, 0.2027, 0.6074], ["Cl", "8f", 0.1907, 0.4232, 0.9395]], "relaxed_in": "r²SCAN+U+rVV10 (U = 1.7 eV on Mn)", "starting_structure": "a calculated one from the Alexandria database"}, "ground_state": {"method": "r²SCAN+U+rVV10", "program": "dft", "energy_above_hull_meV_per_atom": 15, "magnetic_order": "antiferromagnetic"}, "notes_on_the_results": {"notes": ["The magnetic cell is twice as large as the crystal's primitive cell. That folds the bands, so the next band can be the same one, brought from another wavevector."], "on_the_method": {"known_error": "We have no test on magnets or on bands as narrow as its holes', whose masses depend strongly on the functional and the U, and whose real carriers often hop as small polarons."}}, "run_times": {"this_property": ["r²SCAN+U+rVV10 single point with band energies, 7 runs (32 atoms, 48 k-points, spin-polarised): from 1.7 min (bands at 26 k-points) to 3.3 min (bands at 160 k-points) on 16 vCPUs, summing to 17 min.", "BoltzTraP2, band interpolation and Boltzmann transport (32 atoms, 12 bands, 330 irreducible k-points): 2 s on 4 vCPUs (AMD EPYC).", "Together these used 4.6 vCPU-hours."]}}